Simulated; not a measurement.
{"reaction": "[Cd(CH₂N₅)(H₂O)₅]⁺ ⇌ [Cd(CH₂N₅)(OH)(H₂O)₄] + H⁺", "what": "Loss of a proton from Cd(II) with 1 × 5-aminotetrazolate, at a net charge of +1", "ligand": {"name": "5-aminotetrazolate", "as_a_neutral_molecule": "CH₃N₅", "SMILES_without_its_movable_protons,_and_with_its_donors_numbered": "Nc1[n-:1][n:2][n:3][n:4]1"}, "about": "An equilibrium in water at 25 °C and infinite dilution, of the sort that decides what wet etches, cleans and polishes dissolve and keep in solution. A complex here has one central atom, and is given in its lowest form found, with whatever number of bound waters that has. Ions and ligands are crossed to fill series, so many of these species would really precipitate, polymerise or react further, or form too slowly to be seen, and none of that is considered.", "series": ["Loss of a proton from M(II) with 1 × 5-aminotetrazolate, at a net charge of +1", "Loss of a proton from Cd(II) with 1 × L, at a net charge of +1", "Loss of a proton from Cd(II) with n × 5-aminotetrazolate, at a net charge of +2 − n", "Loss of a proton from Cd(II) with 1 × 5-aminotetrazolate, at a net charge of q"], "method": {"solvent": "There are two models of the water, both inside a continuum. The fuller one gives each solute 12 explicit outer waters, beyond any that are bound to its centre. The other has no outer waters. The continuum has no hydrogen bonds, and hydrates small or highly charged ions too weakly, so without outer waters a reaction that neutralises charge is often too favourable by many powers of ten.", "structures": "The learned potential OrbMol-v2, with a cheap continuum and corrections from DFT, searched the number of bound waters, the donors, the protons' places, the shape and the conformation. The lowest forms were then relaxed in B3LYP-D4 by PySCF, in C-PCM water with SMD's radii, with def2-SVP on H to F, def2-TZVP on heavier atoms (less the main groups' f functions), and diffuse functions on N, chalcogens and halogens. They were ranked by their free energy in ωB97M-V, the main method, less 8 kJ/mol for each bound water, which is our estimate of its gain from outer waters. The lowest was given outer waters, as were any close second and any likely form with one or two more bound waters, which may last only among outer ones. The lowest of those was then taken, by that method and the potential's vibrations, or by DFT's own where those were in doubt. It's used in every method. The model with no outer waters uses the form from which that cluster was begun, which needn't be its own lowest. Except under its clusters, a species is described below as it is with no outer waters.", "outer_waters": "The learned potential searched about 250 arrangements of the outer waters on that form, and B3LYP-D4 relaxed the whole of the likeliest cluster in which the solute keeps its protons and ligands. Its vibrations are from one-sided differences of DFT's forces, less the potential's estimate of their anharmonic error. A solute X has the chemical potential of X(H₂O)₁₂, less that of (H₂O)₁₂ at a twelfth of the liquid's concentration. One minimum so stands for the liquid's many arrangements. Bound waters may come off as it relaxes, which leaves more than 12 outer ones, and those further ones are subtracted at water's own chemical potential. The solute's conformation isn't searched again among the waters, so it may keep an inner hydrogen bond that they would really open. A free ligand, or an ion with only water's ligands, usually has the mean of two or three independent searches. Any CCSD(T) value with outer waters is ωB97M-V's, plus what CCSD(T) changes in the reaction without them, in which each proton is for this counted as H₃O⁺ less H₂O. There is none if a species has another form among the waters.", "free_energies": "All methods share the terms for nuclear motion: a rigid rotor with B3LYP-D4's unscaled harmonic vibrations, from differences of its forces, with Grimme's free-rotor entropy for modes under about 100 cm⁻¹. Small imaginary wavenumbers, which waters' nearly free turns often give, count as real. The terms include the spin's multiplicity and the symmetry number, which for a complex and its clusters is that of its donors on the nearest ideal polyhedron, halved if it's chiral and its ligand isn't. A linear complex has the whole molecule's, if that is larger. Other forms, conformers and orbital degeneracy aren't counted. Solutes are at 1 mol/L, and water is the pure liquid.", "energies": "Final energies are single points by PySCF, in the def2-TZVPD basis with density fitting, in SMD's continuum of water at 25 °C, with SMD18's radii for Br and I and at least 2 Å for each metal. Elements past Kr have def2's scalar-relativistic core potentials, and there is no other relativity, no spin–orbit coupling and no counterpoise correction. The second continuum is C-PCM, with 1.2 times the van der Waals radii (1.32 Å for H, and at least 2.4 Å for metals) and no surface tensions. The values in a vacuum are on the same structures. There most ions with two or more negative charges don't bind their last electrons, which only the basis holds in. CCSD(T) is a composite estimate of its basis limit in a vacuum, with ωB97M-V's solvation energy added: Hartree–Fock in quadruple zeta, MP2's correlation extrapolated from triple and quadruple zeta (both by PySCF), and Psi4's DLPNO-CCSD(T) less its local MP2 in triple zeta, with its normal cut-offs, but for a tight one on pairs and looser ones on triples. The bases are jun-cc-pV(n+d)Z for H, B to F and Al to Cl, cc-pwCVnZ for the d block, and aug-cc-pwCVnZ less its highest diffuse shell for the heavier p block, with core potentials from Cu on. The d block's outer cores and the heavier p block's d shells are correlated, and other cores are frozen. On 14 small reactions of ours, the local approximation was 0.014 eV (0.6% of their mean size) from canonical CCSD(T) on average, and at most 0.04 eV (3%), and bound every complex a little too weakly.", "water": "With outer waters, a water molecule's chemical potential is the step from (H₂O)₁₂ to (H₂O)₁₃, by the means of about 16 searches of each. Without them, it's that of one molecule in the continuum, at 55.34 mol/L.", "protons": "With outer waters, the proton's chemical potential is calculated, as the step from (H₂O)₁₂ to H⁺(H₂O)₁₂. Without them it isn't calculated: its hydration free energy is −1112.5 kJ/mol, which Tissandier and colleagues derived from measurements (as given by Kelly, Cramer and Truhlar, J. Phys. Chem. B 111, 408).", "properties": "Charges, spins and Wiberg's bond orders are of ωB97M-V's orbitals in SMD, in intrinsic atomic orbitals that are built on the free atoms' Hartree–Fock orbitals. The frontier levels are that calculation's too, where the lowest empty one is often a diffuse state, and the dipole is about the centre of mass.", "tests": "Of 464 species that were searched again with twice the starts, 13 came out over 14 kJ/mol lower with outer waters, which is 2.5 powers of ten in a constant, and 13 as much higher. The largest fall was 25 kJ/mol. Of 925 searches of outer waters on ions that had several, 1 ended over 25 kJ/mol above their middle one, or the lower of two. Such a stray is left out, but wouldn't be noticed in a complex with a ligand, which nearly always has only one. In 189 reactions with no outer waters, ωB97M-V/def2-QZVPPD was 2.9 kJ/mol from the main method on average (4.2% of their free energies' mean size). In 189 reactions with no outer waters, ωB97M-V by Psi4 was 0.9 kJ/mol from the main method on average (1.3% of their free energies' mean size).", "runs": "The runs below include those on rival forms, whose warnings needn't apply to the forms that are used."}, "results": [{"model": "with 12 outer waters", "equation": "[Cd(CH₂N₅)(H₂O)₅]⁺ ⇌ [Cd(CH₂N₅)(OH)(H₂O)₄] + H⁺", "known_error": "Against 183 pKa values of complexes and oxoacids that were measured, or follow from measured constants, ωB97M-V's values with 12 outer waters were 1.6 powers of ten off on average (26% of their mean size), with a mean error of −0.3. The other methods' average misses were: PBE0-D3(BJ) 2.2, r²SCAN-D4 2.6, CCSD(T) 2.1 (on 81). Between like-charged cases that differ only in the ion or the ligand, the 1548 changes were off by 55% of their measured mean size, and 90% of the 1221 of a power of ten or more had the right sign. Within one oxidation state, the 563 changes were off by 80% of their measured mean size, and 85% of the 362 of a power of ten or more had the right sign. The check of ωB97M-V, whose marks were 2 powers of ten, 50% and 85%, was missed. For the 50 with this case's charges, the mean error was −0.1, with a standard deviation of 2.5. For the 7 with this ion, the mean error was −0.4, with a standard deviation of 1.8. Too few have this ligand to give an error for those.", "scatter": "Independent searches of one solute's outer waters scatter by about 6 kJ/mol, which here is a standard deviation of about 1.4 in the value.", "pKa": {"ωB97M-V": 9.4, "PBE0-D3(BJ)": 7.7, "r²SCAN-D4": 6.2, "CCSD(T)": 9.3}, "agreement": "The 4 methods agree in sign, and span 3.2, or 34% of ωB97M-V's value. They share the structures and the model of the water, whose errors aren't in that spread."}, {"model": "with no outer waters", "equation": "[Cd(CH₂N₅)(H₂O)₅]⁺ ⇌ [Cd(CH₂N₅)(OH)(H₂O)₄] + H⁺", "known_error": "Against 184 pKa values of complexes and oxoacids that were measured, or follow from measured constants, ωB97M-V's values with no outer waters were 3.7 powers of ten off on average (61% of their mean size), with a mean error of −1.6. The other methods' average misses were: PBE0-D3(BJ) 3.7, r²SCAN-D4 3.6, LC-ωPBE-D3(BJ) 3.8, CCSD(T) 4.3 (on 98). Between like-charged cases that differ only in the ion or the ligand, the 1583 changes were off by 91% of their measured mean size, and 87% of the 1256 of a power of ten or more had the right sign. Within one oxidation state, the 564 changes were off by 118% of their measured mean size, and 85% of the 363 of a power of ten or more had the right sign. The check of ωB97M-V, whose marks were 2 powers of ten, 50% and 85%, was missed. For the 50 with this case's charges, the mean error was −2.6, with a standard deviation of 3.1. For the 7 with this ion, the mean error was +0.0, with a standard deviation of 1.5. Too few have this ligand to give an error for those.", "pKa": {"ωB97M-V": 8.8, "PBE0-D3(BJ)": 11.0, "r²SCAN-D4": 9.7, "LC-ωPBE-D3(BJ)": 11.6, "CCSD(T)": 10.4}, "agreement": "The 5 methods agree in sign, and span 2.8, or 32% of ωB97M-V's value. They share the structures and the model of the water, whose errors aren't in that spread.", "in_another_continuum": {"ωB97M-V in C-PCM": 7.4}}], "free_energy's_parts_kJ_per_mol": {"ωB97M-V energy in a vacuum": 977.7, "ωB97M-V SMD solvation": 241.1, "the protons' cited hydration": -1112.5, "B3LYP-D4 nuclear motion, with spin and symmetry": -56.1, "total with no outer waters": 50.2, "ωB97M-V change to the model with outer waters": 3.3, "total with 12 outer waters": 53.4}, "species": [{"species": "[Cd(CH₂N₅)(H₂O)₅]⁺", "spin": "singlet", "coordination_number": 6, "shape": "distorted octahedral", "opposite_each_other": ["H₂O and H₂O", "H₂O and H₂O", "H₂O and ring N (like atom 1) of CH₂N₅"], "bonds_to_the_centre": [{"donor": "ring N (like atom 1) of CH₂N₅", "B3LYP-D4_lengths_Å": [2.246], "ωB97M-V_bond_orders": [0.19]}, {"donor": "H₂O", "B3LYP-D4_lengths_Å": [2.317, 2.359, 2.367, 2.414, 2.419], "ωB97M-V_bond_orders": [0.12, 0.1, 0.09, 0.09, 0.09]}], "ωB97M-V_charges_e": {"Cd": 1.58, "CH₂N₅": -0.79, "H₂O, on average": 0.04}, "most_positive_proton": {"on": "O", "ωB97M-V_charge_e": 0.434, "B3LYP-D4_bond_length_Å": 0.972}, "ωB97M-V_levels_eV": {"highest filled": -9.126, "lowest empty": 0.364}, "ωB97M-V_dipole_D": 23.91, "ωB97M-V_SMD_solvation_energy_kJ_per_mol": -447.4, "CCSD_T1_diagnostic": 0.0119, "B3LYP-D4_zero_point_energy_kJ_per_mol": 457.3, "symmetry_number": 4, "searched": {"relaxations by the learned potential": 660, "constitutions ranked by DFT": 87, "forms that DFT began to relax": 15}, "other_forms": [{"form": "[Cd(CH₂N₅)(H₂O)₅]⁺", "spin": "singlet", "shape": "octahedral", "donors": {"ring N (like atom 2) of CH₂N₅": 1, "H₂O": 5}, "free_energy_above_it_with_no_outer_waters_kJ_per_mol": {"ωB97M-V": -1.2, "PBE0-D3(BJ)": -2.7, "r²SCAN-D4": -4.0, "LC-ωPBE-D3(BJ)": -2.0}}, {"form": "[Cd(CH₂N₅)(H₂O)₄]⁺", "spin": "singlet", "shape": "square pyramidal", "donors": {"ring N (like atom 1) of CH₂N₅": 1, "H₂O": 4}, "free_energy_above_it_with_no_outer_waters_kJ_per_mol": {"ωB97M-V": 7.1, "PBE0-D3(BJ)": 3.3, "r²SCAN-D4": 10.5, "LC-ωPBE-D3(BJ)": 2.5}}], "B3LYP-D4_harmonic_wavenumbers_cm⁻¹": "29i 33 38 51 59 69 72 85 95 99 106 107 116 133 145 168 204 243 252 255 296 299 318 326 357 376 396 425 438 451 456 467 504 533 709 720 726 732 754 793 1051 1112 1132 1155 1189 1315 1485 1547 1570 1575 1576 1583 1594 1611 3510 3526 3531 3613 3748 3751 3753 3802 3805 3824 3829 3829", "B3LYP-D4_atoms_Å": "Cd 0.000 0.000 0.000; N -2.702 -1.810 -1.585; C -2.075 -2.476 -0.546; N -1.165 -1.903 0.254; N -0.707 -2.891 1.051; N -1.318 -3.994 0.741; N -2.194 -3.775 -0.259; H -3.423 -2.367 -2.041; H -3.062 -0.891 -1.326; O -0.127 -0.597 -2.336; O -1.750 1.505 -0.526; O 1.741 1.372 -0.673; O -0.175 1.059 2.100; O 1.667 -1.327 1.146; H -1.010 -1.017 -2.435; H -0.138 0.167 -2.933; H -1.620 2.398 -0.168; H -1.839 1.628 -1.485; H 1.483 1.969 -1.395; H 2.049 1.956 0.040; H 0.607 0.898 2.654; H -0.243 2.026 2.036; H 2.366 -1.642 0.551; H 1.114 -2.117 1.337", "forms_compared_with_outer_waters": {"about": "Each is from its own search, and as DFT left it. Their free energies are by ωB97M-V and the learned potential's vibrations, and are unsure by about 10 kJ/mol. ", "forms": [{"form": "[Cd(CH₂N₅)(H₂O)₅]⁺", "spin": "singlet", "shape": "octahedral", "donors": {"ring N (like atom 1) of CH₂N₅": 1, "H₂O": 5}, "free_energy_kJ_per_mol": 0}, {"form": "[Cd(CH₂N₅)(H₂O)₅]⁺", "spin": "singlet", "shape": "octahedral", "donors": {"ring N (like atom 2) of CH₂N₅": 1, "H₂O": 5}, "free_energy_kJ_per_mol": 10}, {"form": "[Cd(CH₂N₅)(H₂O)₆]⁺", "spin": "singlet", "shape": "capped octahedral", "donors": {"ring N (like atom 2) of CH₂N₅": 1, "H₂O": 6}, "free_energy_kJ_per_mol": 25}]}, "its_clusters_with_outer_waters": [{"hydrogen_bonds_given_to_the_outer_waters": 10, "hydrogen_bonds_taken_from_them": 5, "ωB97M-V_charge_on_them_e": 0.33, "B3LYP-D4_bonds_to_the_centre_Å": {"ring N (like atom 1) of CH₂N₅": [2.277], "H₂O": [2.359, 2.362, 2.386, 2.388, 2.395]}, "ωB97M-V_chemical_potential_less_that_with_no_outer_waters_kJ_per_mol": -28.9}], "the_first_cluster's_B3LYP-D4_atoms_Å": "Cd 0.000 0.000 0.000; N -3.558 -0.653 -0.387; C -2.824 -1.712 0.107; N -1.493 -1.697 0.277; N -1.180 -2.942 0.690; N -2.258 -3.659 0.756; N -3.321 -2.920 0.396; H -4.554 -0.717 -0.183; H -3.167 0.265 -0.158; O -0.012 -0.409 -2.352; O -1.684 1.667 -0.277; O 1.588 1.601 -0.703; O -0.280 0.741 2.260; O 1.980 -1.037 0.753; H -0.951 -0.532 -2.650; H 0.266 0.440 -2.764; H -1.406 2.438 0.261; H -1.837 1.985 -1.201; H 1.251 2.055 -1.509; H 1.789 2.281 -0.015; H 0.618 0.747 2.658; H -0.524 1.691 2.194; H 2.660 -0.908 0.040; H 1.874 -2.015 0.882; O 2.099 3.137 1.487; H 2.829 3.771 1.554; H 2.350 2.359 2.041; O -0.628 3.422 1.580; H 0.354 3.519 1.581; H -0.979 4.146 2.119; O -3.726 -2.158 -4.931; H -3.080 -2.780 -5.302; H -4.091 -1.700 -5.705; O 2.436 0.732 2.766; H 2.438 -0.001 2.101; H 2.980 0.439 3.511; O -2.626 -0.451 -3.065; H -3.110 -0.601 -2.218; H -3.019 -1.057 -3.736; O -2.154 2.241 -2.901; H -2.438 1.323 -3.123; H -2.869 2.851 -3.199; O 1.410 -3.660 0.950; H 1.578 -4.182 1.749; H 0.420 -3.478 0.922; O -4.160 3.946 -3.718; H -4.435 4.564 -3.021; H -3.893 4.517 -4.456; O 2.238 -4.365 -1.566; H 1.932 -4.188 -0.643; H 1.636 -5.044 -1.905; O 3.572 -0.300 -1.311; H 3.143 -0.883 -1.986; H 2.987 0.485 -1.249; O 2.183 -1.990 -2.996; H 1.325 -1.549 -2.809; H 2.157 -2.841 -2.498; O 0.515 2.225 -3.116; H 0.900 2.582 -3.930; H -0.461 2.391 -3.159"}, {"species": "[Cd(CH₂N₅)(OH)(H₂O)₄]", "spin": "singlet", "coordination_number": 6, "shape": "distorted octahedral", "opposite_each_other": ["H₂O and H₂O", "H₂O and H₂O", "OH and ring N (like atom 1) of CH₂N₅"], "bonds_to_the_centre": [{"donor": "ring N (like atom 1) of CH₂N₅", "B3LYP-D4_lengths_Å": [2.226], "ωB97M-V_bond_orders": [0.2]}, {"donor": "OH", "B3LYP-D4_lengths_Å": [2.121], "ωB97M-V_bond_orders": [0.28]}, {"donor": "H₂O", "B3LYP-D4_lengths_Å": [2.467, 2.488, 2.535, 2.547], "ωB97M-V_bond_orders": [0.06, 0.06, 0.06, 0.06]}], "ωB97M-V_charges_e": {"Cd": 1.53, "CH₂N₅": -0.8, "H₂O, on average": 0.02, "OH": -0.82}, "most_positive_proton": {"on": "O", "ωB97M-V_charge_e": 0.426, "B3LYP-D4_bond_length_Å": 0.971}, "ωB97M-V_levels_eV": {"highest filled": -8.945, "lowest empty": 0.557}, "ωB97M-V_dipole_D": 13.06, "ωB97M-V_SMD_solvation_energy_kJ_per_mol": -206.3, "CCSD_T1_diagnostic": 0.013, "B3LYP-D4_zero_point_energy_kJ_per_mol": 421.0, "symmetry_number": 4, "searched": {"relaxations by the learned potential": 220, "constitutions ranked by DFT": 32, "forms that DFT began to relax": 9}, "other_forms": [{"form": "[Cd(CH₂N₅)(OH)(H₂O)₃]", "spin": "singlet", "shape": "trigonal bipyramidal", "donors": {"ring N (like atom 1) of CH₂N₅": 1, "H₂O": 3, "OH": 1}, "free_energy_above_it_with_no_outer_waters_kJ_per_mol": {"ωB97M-V": -0.9, "PBE0-D3(BJ)": -3.6, "r²SCAN-D4": 2.4, "LC-ωPBE-D3(BJ)": -5.3}}, {"form": "[Cd(CH₂N₅)(OH)(H₂O)₂]", "spin": "singlet", "shape": "tetrahedral", "donors": {"ring N (like atom 1) of CH₂N₅": 1, "OH": 1, "H₂O": 2}, "free_energy_above_it_with_no_outer_waters_kJ_per_mol": {"ωB97M-V": 1.8, "PBE0-D3(BJ)": -2.9, "r²SCAN-D4": 8.8, "LC-ωPBE-D3(BJ)": -7.4}}], "B3LYP-D4_harmonic_wavenumbers_cm⁻¹": "85i 14 35 44 54 64 74 80 80 95 106 123 136 141 144 153 174 194 199 233 267 298 327 336 346 363 386 400 406 410 432 442 637 684 705 717 736 755 783 1051 1119 1135 1158 1194 1321 1489 1545 1573 1574 1580 1586 1613 3468 3491 3600 3610 3755 3756 3806 3812 3814 3835 3836", "B3LYP-D4_atoms_Å": "Cd 0.000 0.000 0.000; N -1.735 -2.975 1.089; C -2.356 -1.784 1.399; N -1.892 -0.584 1.016; N -2.712 0.323 1.586; N -3.616 -0.303 2.274; N -3.431 -1.635 2.181; H -2.288 -3.799 1.315; H -1.352 -3.004 0.141; O -0.614 2.138 1.217; O 1.896 0.731 -0.606; O 0.922 -1.710 1.646; O -1.283 0.969 -1.871; O -0.233 -2.048 -1.395; H -0.799 1.707 -2.276; H 0.625 -2.459 -1.589; H 2.478 -0.030 -0.749; H -1.524 1.844 1.447; H 0.232 -2.404 1.666; H 1.709 -2.152 1.293; H -0.730 2.872 0.595; H -0.607 -1.829 -2.263; H -2.103 1.367 -1.538", "forms_compared_with_outer_waters": {"about": "Each is from its own search, and as DFT left it. Their free energies are by ωB97M-V and the learned potential's vibrations, and are unsure by about 10 kJ/mol. ", "forms": [{"form": "[Cd(CH₂N₅)(OH)(H₂O)₄]", "spin": "singlet", "shape": "octahedral", "donors": {"ring N (like atom 1) of CH₂N₅": 1, "H₂O": 4, "OH": 1}, "free_energy_kJ_per_mol": 0}, {"form": "[Cd(CH₂N₅)(OH)(H₂O)₃]", "spin": "singlet", "shape": "trigonal bipyramidal", "donors": {"ring N (like atom 1) of CH₂N₅": 1, "H₂O": 3, "OH": 1}, "free_energy_kJ_per_mol": 11}]}, "its_clusters_with_outer_waters": [{"hydrogen_bonds_given_to_the_outer_waters": 7, "hydrogen_bonds_taken_from_them": 6, "ωB97M-V_charge_on_them_e": -0.05, "B3LYP-D4_bonds_to_the_centre_Å": {"ring N (like atom 1) of CH₂N₅": [2.286], "OH": [2.205], "H₂O": [2.361, 2.416, 2.448, 2.489]}, "ωB97M-V_chemical_potential_less_that_with_no_outer_waters_kJ_per_mol": -32.7}], "the_first_cluster's_B3LYP-D4_atoms_Å": "Cd 0.000 0.000 0.000; N -1.509 -3.105 0.961; C -2.416 -2.114 0.650; N -2.073 -0.964 0.044; N -3.204 -0.249 -0.020; N -4.171 -0.923 0.524; N -3.717 -2.110 0.962; H -1.936 -3.986 1.239; H -0.776 -3.223 0.257; O -0.697 1.906 1.207; O 1.943 1.012 -0.258; O 0.368 -1.209 2.097; O -0.655 0.877 -2.235; O 0.741 -2.110 -0.914; H -0.032 1.637 -2.328; H 1.727 -2.100 -0.835; H 2.548 0.372 -0.662; H -1.474 1.817 1.805; H -0.025 -0.710 2.869; H -0.179 -2.015 1.996; H -0.908 2.646 0.586; H 0.530 -2.027 -1.874; H -1.546 1.278 -2.137; O 1.146 2.882 -1.866; H 1.577 2.195 -1.251; H 1.837 3.217 -2.454; O -0.196 -1.541 -3.434; H 0.416 -1.456 -4.180; H -0.378 -0.618 -3.138; O -1.199 3.836 -0.690; H -0.375 3.628 -1.183; H -1.896 3.309 -1.127; O 3.421 -1.862 -0.434; H 3.993 -2.637 -0.541; H 3.390 -1.690 0.544; O -0.627 0.187 4.142; H -1.436 0.628 3.804; H 0.056 0.902 4.177; O -2.748 1.659 3.045; H -3.667 1.487 2.708; H -2.820 2.466 3.576; O -4.796 3.411 0.225; H -4.245 4.064 0.685; H -4.193 2.996 -0.433; O 2.994 1.486 2.047; H 3.757 2.070 1.924; H 2.581 1.353 1.119; O -5.248 1.298 1.999; H -5.162 2.036 1.350; H -5.098 0.482 1.473; O 3.122 -1.288 2.219; H 3.251 -0.312 2.238; H 2.140 -1.374 2.241; O -3.179 1.973 -1.569; H -3.273 1.154 -0.993; H -3.763 1.841 -2.331; O 1.324 2.121 4.105; H 1.943 1.913 3.359; H 1.877 2.117 4.900"}], "run_times": ["a search by a learned potential (OrbMol-v2, with a cheap continuum), with single points by B3LYP-D4 in C-PCM water in PySCF (27 atoms): 349 s on 16 vCPUs (Intel Xeon).", "relaxation of the likeliest forms by B3LYP-D4 in C-PCM water, in PySCF, 5 runs (23 to 27 atoms): 245 to 1,198 s each on 8 vCPUs (AMD EPYC, Intel Xeon).", "a search by a learned potential (OrbMol-v2, with a cheap continuum), with single points and forces by B3LYP-D4 in C-PCM water in PySCF, 3 runs (26 to 27 atoms): 636 to 948 s each on 16 vCPUs (AMD EPYC).", "a search by a learned potential (OrbMol-v2, with a cheap continuum), with single points by B3LYP-D4 in C-PCM water in PySCF (3 atoms): 18 s on 8 vCPUs (AMD EPYC).", "relaxation of the likeliest forms by B3LYP-D4 in C-PCM water, in PySCF (3 atoms): 17 s on 4 vCPUs (AMD EPYC).", "vibrations by B3LYP-D4 in C-PCM water, in PySCF (3 atoms): 5 s on 4 vCPUs (AMD EPYC).", "def2-TZVPD single points in PySCF, in four functionals in SMD water, and in ωB97M-V also in C-PCM and a vacuum, 12 runs (3 to 24 atoms): 11 to 973 s each on 4 vCPUs (AMD EPYC, Intel Xeon).", "vibrations by B3LYP-D4 in C-PCM water, in PySCF, 6 runs (17 to 24 atoms): 293 to 1,018 s each on 16 vCPUs (AMD EPYC, Intel Xeon).", "a search for forms with more bound waters by a learned potential (OrbMol-v2, with a cheap continuum), with single points by B3LYP-D4 in C-PCM water in PySCF, 2 runs (26 to 27 atoms): 101 to 144 s each on 8 vCPUs (AMD EPYC).", "a search of outer waters by a learned potential (OrbMol-v2, with a cheap continuum), 6 runs (56 to 63 atoms): 1,261 to 1,659 s each on 32 vCPUs (AMD EPYC).", "relaxation with outer waters by B3LYP-D4 in C-PCM water, in PySCF, 4 runs (56 to 60 atoms): 994 to 1,353 s each on 16 vCPUs (AMD EPYC, Intel Xeon).", "def2-TZVPD single points in PySCF, in three functionals in SMD water, 6 runs (56 to 63 atoms): 853 to 1,155 s each on 32 vCPUs (AMD EPYC, Intel Xeon).", "relaxation with outer waters by B3LYP-D4 in C-PCM water, in PySCF, 2 runs (62 to 63 atoms): 1,183 to 1,242 s each on 32 vCPUs (AMD EPYC, Intel Xeon).", "vibrations with outer waters by B3LYP-D4 in C-PCM water, in PySCF, 6 runs (59 to 60 atoms): 1,824 to 2,745 s each on 32 vCPUs (AMD EPYC)."]}